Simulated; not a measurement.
{"formula": "Hf2AlSn3", "space_group": "Amm2", "property": "relaxed structure and formation energy", "method": {"name": "r²SCAN", "program": "dft", "known_error": "On alloys and other crystals with few anions or none in our tests, it missed measured formation enthalpies by 0.05 eV per atom and volumes by 1.5% on average. Its competing phases and elements may have used any of our builds. Put on one zero, their energies agreed within 0.13 meV per atom in nine of ten, but about one magnetic run in fifty ended in another state."}, "notes": ["A learned potential took the relaxation's first steps, and DFT finished it. No distortion of lower symmetry was looked for, except any that an order of spins or orbitals brings, so the crystal may be unstable against one.", "The values with spin–orbit coupling rest on a further run, with no atom moved. All the others leave it out.", "The hull is built from a list of measured and predicted phases of these elements, in the same method. Most of those were relaxed by a learned potential and then loosely by DFT, which in a few left the potential's cell as it was.", "In our tests the cohesive energies of 22 transition metals missed by 0.4 eV per atom on average, and a compound carries its elements' errors in proportion.", "The states at the Fermi level are averaged over about 0.1 eV.", "A label such as Hf1 counts that element's sites, in the structure's order.", "The formation energy is relative to hcp Hf, fcc Al and grey Sn.", "Our list of phases has no other structure of this formula, so none was compared.", "r²SCAN puts grey tin, the reference for Sn, about 0.1 eV per atom too far below white tin, the metal (against the real difference in Mehl et al., arXiv:2010.07168). So a metal's formation energy can be about 0.1 eV too high for each Sn atom, as our fit to measured intermetallics also finds, with a wide scatter. That changes its energy above the hull only where elemental Sn is a competing phase."], "structure": {"cell": {"a": 4.109, "b": 4.034, "c": 15.442}, "sites": [["Hf", "2a", 0, 0, 0], ["Hf", "2b", 0.5, 0, 0.2046], ["Al", "2a", 0, 0, 0.3504], ["Sn", "2a", 0, 0, 0.6722], ["Sn", "2b", 0.5, 0, 0.5323], ["Sn", "2b", 0.5, 0, 0.8537]], "relaxed_in": "r²SCAN", "before_relaxation": {"source": "a guess, made by putting other elements into a structure that a learned potential had relaxed, and scaling its cell", "space_group": "Amm2", "cell": {"a": 4.055, "b": 4.079, "c": 15.872}, "sites": [["Hf", "2a", 0, 0, 0], ["Hf", "2b", 0.5, 0, 0.2011], ["Al", "2a", 0, 0, 0.3502], ["Sn", "2a", 0, 0, 0.6656], ["Sn", "2b", 0.5, 0, 0.5358], ["Sn", "2b", 0.5, 0, 0.8512]]}}, "values": {"formation_energy_eV_per_atom": -0.281, "energy_above_hull_meV_per_atom": 45, "cohesive_energy_eV_per_atom": 4.63, "band_gap_eV": 0.0, "states_at_fermi_level_per_eV_per_atom": 0.27, "unenhanced_sommerfeld_coefficient_mJ_per_K2_per_mol_of_atoms": 0.65, "density_g_per_cm3": 9.6, "volume_Å3_per_atom": 21.33, "magnetic_order": "none", "formation_energy_with_spin_orbit_eV_per_atom": -0.282, "band_gap_with_spin_orbit_eV": 0.0, "states_at_fermi_level_with_spin_orbit_per_eV_per_atom": 0.25, "dimensions_of_bonding": 3, "is_polar": true, "nearest_neighbours_Å": {"Al–Sn": 2.88, "Hf–Sn": 2.92}, "neighbours": {"Hf1": "8 Sn (4 at 2.92, 2 at 3.05 and 2 at 3.34 Å), 2 Al at 3.07 Å and 2 Hf at 3.77 Å", "Hf2": "8 Sn (4 at 2.92, 2 at 3.06 and 2 at 3.34 Å), 2 Al at 3.05 Å and 2 Hf at 3.77 Å", "Al": "8 Sn (4 at 2.88, 2 at 3.41 and 2 at 3.48 Å) and 4 Hf (2 at 3.05 and 2 at 3.07 Å) [distorted cuboctahedron]", "Sn1": "6 Hf (4 at 2.92 and 2 at 3.34 Å), 4 Sn (2 at 2.98 and 2 at 3.47 Å) and 2 Al at 3.41 Å [distorted cuboctahedron]", "Sn2": "6 Hf (4 at 2.92 and 2 at 3.34 Å), 4 Sn (2 at 2.98 and 2 at 3.42 Å) and 2 Al at 3.48 Å [distorted cuboctahedron]", "Sn3": "4 Al at 2.88 Å, 4 Hf (2 at 3.05 and 2 at 3.06 Å) and 4 Sn (2 at 3.42 and 2 at 3.47 Å) [distorted cuboctahedron]"}, "lowest_mixture_of_other_formulas": [{"formula": "HfSn2", "space_group": "P6_222", "share_of_atoms": 0.75, "formation_energy_eV_per_atom": -0.264, "structure_is_from": "the Materials Project"}, {"formula": "HfAl2", "space_group": "P6_3/mmc", "share_of_atoms": 0.25, "formation_energy_eV_per_atom": -0.512, "structure_is_from": "the Materials Project"}], "energy_above_that_mixture_meV_per_atom": 45}, "notes_on_the_results": {"notes": ["No lower state came from starting with parallel spins."]}, "run_times": {"relaxation_and_ground_state": ["The learned potential PET-MAD, first guess at the structure, which DFT may not use (6 atoms): 11 s on 4 vCPUs (AMD EPYC).", "r²SCAN single point, 5 runs (6 atoms): from 7 s (72 k-points, spin-polarised) to 24 s (672 k-points) on 4 vCPUs (AMD EPYC), summing to 75 s.", "r²SCAN relaxation (6 atoms, 320 k-points, 5 steps): 24 s on 4 vCPUs (AMD EPYC).", "r²SCAN single point with band energies (6 atoms, 384 k-points, bands at 302 k-points): 12 s on 16 vCPUs (AMD EPYC).", "r²SCAN single point with density of states (6 atoms, 189 k-points, 1,512-point k-mesh for the density of states): 21 s on 4 vCPUs (AMD EPYC).", "r²SCAN+SOC single point with density of states (6 atoms, 189 k-points, 1,512-point k-mesh for the density of states): 30 s on 16 vCPUs (AMD EPYC).", "Together these used 20 vCPU-minutes."]}}